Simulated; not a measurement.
{"formula": "Al5O7(OH)", "space_group": "P6_3mc", "property": "spin–orbit splittings at the band edges", "method": {"name": "r²SCAN with spin–orbit coupling", "program": "dft", "known_error": "In our tests on 11 semiconductors with no atom heavier than tellurium, r²SCAN's split-off energies were typically 5% under the measured ones (in Carrier and Wei, arXiv:cond-mat/0403409), while its gaps are usually too narrow, and its spin splittings have had only one test against measurement (Sakano et al., arXiv:1205.3005)."}, "notes": ["The bands, and so the gap, were made self-consistent with spin–orbit coupling, with no atom moved.", "The remaining notes are on the crystal's structure and ground state.", "The gap in r²SCAN is typically 20 to 30% too narrow, by our tests."], "caution": "The crystal's structure or ground state is in some doubt; see the notes after the results.", "structure": {"cell": {"a": 5.577, "c": 8.763}, "sites": [["Al", "2b", "1/3", "2/3", 0], ["Al", "2b", "1/3", "2/3", 0.3893], ["Al", "6c", 0.1657, 0.8343, 0.6823], ["O", "2a", 0, 0, 0.0632], ["O", "2b", "1/3", "2/3", 0.7932], ["O", "6c", 0.1659, 0.8341, 0.2852], ["O", "6c", 0.4856, 0.5144, 0.5469], ["H", "2a", 0, 0, 0.4516]], "relaxed_in": "r²SCAN", "starting_structure": "a calculated one from the Materials Project"}, "values": {"r²SCAN_gap_without_the_coupling_eV": 5.93, "r²SCAN_gap_with_the_coupling_eV": 5.92, "valence_top_at": "Γ", "conduction_bottom_at": "Γ", "valence_spin_splitting_meV": 0, "valence_spin_splitting_coefficient_α_eV_Å": "under 0.05", "conduction_spin_splitting_meV": 0, "conduction_spin_splitting_coefficient_α_eV_Å": "under 0.05"}, "ground_state": {"method": "r²SCAN", "program": "dft", "energy_above_hull_meV_per_atom": 6, "magnetic_order": "none"}, "notes_on_the_results": {"notes": ["Without the coupling, neither edge is a threefold level that lies clear of the other bands, so no split-off energy is given.", "Spins at the valence edge: the band's two branches lie within 1 meV of each other. Near Γ they have no splitting that is linear in k, or one with a coefficient under 0.05 eV Å.", "Spins at the conduction edge: the band's two branches lie within 1 meV of each other. Near Γ they have no splitting that is linear in k, or one with a coefficient under 0.05 eV Å.", "The remaining notes are on the crystal's structure and ground state.", "Learned potentials relaxed some other structures of this formula and put them higher, and DFT didn't calculate them, so one may still be lower."]}, "run_times": {"this_property": ["r²SCAN+SOC single point with band energies (28 atoms, 48 k-points, with a search for the band edges over many further k-points): 53 s on 16 vCPUs (Intel Xeon)."]}}